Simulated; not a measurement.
{"formula": "ScPtGe", "space_group": "Pnma", "property": "orbital make-up of the electronic states", "method": {"name": "r²SCAN, with Löwdin's projections of the states", "program": "our DFT code", "known_error": "In our tests on 61 crystals, our DFT code and VASP agreed within 0.05 eV on a centre and 1 point on a share nine times in ten, but another choice of orbitals often changes a share by 10 to 60% of itself, and typically moves a centre by 0.1 eV, or by 0.3 for an early metal's d and 0.7 for a metal's p."}, "notes": ["Our DFT code projects the states on free atoms' orbitals, made orthogonal by Löwdin's method, and our own script averages over energy, so counts and shares are approximate.", "A shell's centre is the mean energy of the middle 80% of its filled states, over all its element's atoms, and its marks are the means around their 10% and 90% points. Its count includes its share of the bonds, so a formally empty shell has one too.", "Energies are from the Fermi level, and states are counted down to −12 eV, or −17 for Sc 3d, Ge 4s and Ge 4p. A shell may have gaps between its marks, so its centre is a mean and needn't be a level. Weight in a distant band can pull a mark far out, and the centre too.", "Densities of states are of both spins, and are converged to about 5%, except beside narrow peaks and in dips. Those at the Fermi level are averaged over about 0.1 eV, so beside a steep edge they take in its tail.", "The rest of the states lies in shells that aren't named, such as most elements' outer s, or in no orbital, as between the atoms. Most metals' empty p shells aren't projected on, so their neighbours' counts and shares take in part of that weight.", "The d shell of Sc is wide enough to take in part of the neighbours' states, so its weight in the filled states and at the Fermi level can be too high.", "These states are calculated without spin–orbit coupling, which would split Pt 5d."], "caution": "The crystal's structure or ground state is in some doubt; see the notes after the results.", "structure": {"cell": {"a": 6.64, "b": 4.219, "c": 7.435}, "sites": [["Sc", "4c", 0.0016, 0.25, 0.2038], ["Pt", "4c", 0.2943, 0.25, 0.9167], ["Ge", "4c", 0.1943, 0.25, 0.5927]], "relaxed_in": "r²SCAN", "starting_structure": "a calculated one from the Materials Project"}, "values": {"filled_shells": {"Sc 3d": {"electrons_per_atom": 1.8, "centre_eV": -2.44, "lower_mark_eV": -6.7, "upper_mark_eV": -0.3}, "Pt 5d": {"electrons_per_atom": 9.0, "centre_eV": -4.09, "lower_mark_eV": -5.7, "upper_mark_eV": -2.3}, "Ge 4s": {"electrons_per_atom": 1.4, "centre_eV": -9.48, "lower_mark_eV": -11.0, "upper_mark_eV": -3.4}, "Ge 4p": {"electrons_per_atom": 3.2, "centre_eV": -3.73, "lower_mark_eV": -6.3, "upper_mark_eV": -0.8}}, "states_at_the_fermi_level_per_eV_per_atom": 0.37, "mean_states_per_eV_per_atom_in_ranges_from_the_fermi_level": {"−1.5 to 0 eV": 0.51, "−0.3 to 0 eV": 0.4, "0 to 0.3 eV": 0.34, "0 to 1.5 eV": 0.51}, "shares_at_the_fermi_level_percent": {"Sc 3d": 48, "Ge 4p": 25, "Pt 5d": 16, "Ge 4s": 2, "the rest": 9}, "states_at_the_fermi_level_per_eV_per_atom_of_its_element": {"Sc 3d": 0.53, "Pt 5d": 0.18, "Ge 4s": 0.018, "Ge 4p": 0.27}}, "ground_state": {"method": "r²SCAN", "program": "our DFT code", "energy_above_hull_meV_per_atom": 0, "magnetic_order": "none"}, "notes_on_the_results": {"notes": ["Within 1.5 eV of the Fermi level the density of states, per eV and atom and averaged over about 0.1 eV, is highest (1.05) at +1.00 eV. It stays above half of that from +0.78 to +1.38 eV. Within 1.5 eV of the Fermi level it is lowest (0.31) at +0.45 eV.", "The remaining notes are on the crystal's structure and ground state.", "Learned potentials relaxed some other structures of this formula and put them higher, and DFT didn't calculate them, so one may still be lower."]}, "run_times": {"this_property": ["Our DFT code, r²SCAN single point with density of states (12 atoms, 270 k-points, 1,440-point k-mesh for the density of states): 30 s on 16 vCPUs (AMD EPYC)."]}}